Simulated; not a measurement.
{"formula": "KCoF3", "space_group": "Pm-3m", "property": "the elastic constants, and the bulk, shear and Young's moduli", "method": {"name": "small strains, starting from the crystal as relaxed in r²SCAN", "program": "our DFT code", "run_in": "r²SCAN", "as_run": ["Our DFT code strained the relaxed crystal, in r²SCAN."], "in_general": "The cell is strained slightly along each independent direction, its atoms are relaxed, and the elastic constants are read from the stresses, in the ground state's own method and magnetic order. The moduli are Hill's means for a dense polycrystal at 0 K. They say how a perfect crystal gives at first, and nothing of when it yields or breaks. Our DFT code, VASP or ABINIT gives the forces and stresses, and our own scripts fit the constants to them. Outside our DFT code they also relax the atoms, and they correct VASP's stress for its cutoff."}, "notes": ["Our DFT code strained the relaxed crystal, in r²SCAN."], "values": {"bulk_modulus_in_GPa": null, "shear_modulus_in_GPa": null, "Young's_modulus_in_GPa": null}, "structure": {"cell": {"a": 4.051}, "sites": [["K", "1a", 0, 0, 0], ["Co", "1b", 0.5, 0.5, 0.5], ["F", "3c", 0, 0.5, 0.5]], "relaxed_in": "r²SCAN", "starting_structure": "a measured one from the Crystallography Open Database"}, "notes_on_the_results": {"notes": ["Stiffness: no result. This state's structure is not its own minimum, so it has no elastic constants."]}}